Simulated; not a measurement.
{"formula": "La2Ni4AlSn3", "space_group": "P-4m2", "property": "plasma frequency and Fermi velocity", "method": {"name": "r²SCAN", "program": "The DFT code and BoltzTraP2 26.3.1", "known_error": "In our tests on 28 metals, its plasma frequencies missed the measured ones by 13% in the median and were mostly too high, most of all in the magnets Fe and FeSn, at 1.7 and 2.6 times the measured."}, "notes": ["BoltzTraP2 interpolated the bands from 270 irreducible k-points. The sums over the Fermi surface are at 300 K, without spin–orbit coupling. The plasma frequency is Drude's, unscreened. All electrons are taken to have one mean free path λ, which isn't calculated. Correlations that make electrons heavier are left out."], "values": {"plasma_frequency_eV": 3.92, "rms_fermi_velocity_1e5_m_per_s": 4.02, "resistivity_times_mean_free_path_1e-16_ohm_m2": 14.1, "lowest_plasma_frequency_eV": 2.96, "highest_plasma_frequency_eV": 4.32, "resistivity_times_mean_free_path_along_best_axis_1e-16_ohm_m2": 11.3, "resistivity_times_mean_free_path_along_worst_axis_1e-16_ohm_m2": 27.0}, "structure": {"cell": {"a": 4.389, "c": 10.207}, "sites": [["La", "2g", 0, 0.5, 0.2469], ["Ni", "1a", 0, 0, 0], ["Ni", "1b", 0.5, 0.5, 0], ["Ni", "2g", 0, 0.5, 0.6243], ["Al", "1c", 0.5, 0.5, 0.5], ["Sn", "1d", 0, 0, 0.5], ["Sn", "2g", 0, 0.5, 0.8736]], "relaxed_in": "r²SCAN", "starting_structure": "a calculated one from the Alexandria database"}, "ground_state": {"method": "r²SCAN", "program": "dft", "energy_above_hull_meV_per_atom": 63, "magnetic_order": "none"}, "notes_on_the_results": {"notes": ["The plasma frequency is 4.32 eV in the ab plane and 2.96 along c, with a root mean square of 3.92. On their own k-mesh, these sums have 0.71 states per eV and atom at the Fermi level.", "The resistivity times λ is 11.3 × 10⁻¹⁶ Ω m² in the ab plane and 27.0 along c, with a harmonic mean of 14.1."]}, "run_times": {"this_property": ["r²SCAN single point with band energies (10 atoms, 256 k-points, bands at 50 k-points): 31 s on 4 vCPUs (AMD EPYC).", "r²SCAN single point with band energies, 4 runs (10 atoms, 256 k-points): from 13 s (bands at 115 k-points) to 31 s (bands at 320 k-points) on 16 vCPUs (AMD EPYC), summing to 95 s.", "BoltzTraP2, band interpolation and Boltzmann transport, 3 runs (10 atoms, 8 bands): from 4 s (50 irreducible k-points) to 5 s (270 irreducible k-points) on 4 vCPUs (AMD EPYC), summing to 13 s.", "Together these used 28 vCPU-minutes."]}}